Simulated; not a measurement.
{"formula": "As2Te3", "space_group": "C2/m", "property": "the elastic constants, and the bulk, shear and Young's moduli", "method": {"name": "small strains, starting from the crystal as relaxed in r²SCAN+rVV10", "program": "our DFT code", "run_in": "r²SCAN+rVV10", "as_run": ["Our DFT code strained the relaxed crystal, in r²SCAN+rVV10."], "by_quantity": ["bulk modulus: r²SCAN+rVV10, Hill's mean"], "in_general": "The cell is strained slightly along each independent direction, its atoms are relaxed, and the elastic constants are read from the stresses, in the ground state's own method and magnetic order. The moduli are Hill's means for a dense polycrystal at 0 K. They say how a perfect crystal gives at first, and nothing of when it yields or breaks. Our DFT code, VASP or ABINIT gives the forces and stresses, and our own scripts fit the constants to them. Outside our DFT code they also relax the atoms, and they correct VASP's stress for its cutoff.", "caveats": ["The moduli of chains, molecules or separate atoms can depend strongly on how dispersion forces are treated. In our tests on seven such crystals, rVV10 multiplied r²SCAN's bulk modulus by 1.0 to 2.1, most in a noble gas and least in those with hydrogen bonds."]}, "notes": ["Our DFT code strained the relaxed crystal, in r²SCAN+rVV10.", "The moduli of chains, molecules or separate atoms can depend strongly on how dispersion forces are treated. In our tests on seven such crystals, rVV10 multiplied r²SCAN's bulk modulus by 1.0 to 2.1, most in a noble gas and least in those with hydrogen bonds."], "caution": "Some of these results are doubtful; see the notes after them.", "values": {"bulk_modulus_in_GPa": 26, "shear_modulus_in_GPa": 18, "Young's_modulus_in_GPa": 45}, "structure": {"cell": {"a": 14.624, "b": 4.022, "c": 9.994, "beta": 94.77}, "sites": [["As", "4i", 0.1179, 0, 0.4386], ["As", "4i", 0.295, 0, 0.8586], ["Te", "4i", 0.1284, 0, 0.9681], ["Te", "4i", 0.2787, 0, 0.336], ["Te", "4i", 0.465, 0, 0.712]], "relaxed_in": "r²SCAN+rVV10", "starting_structure": "a measured one from the Crystallography Open Database"}, "notes_on_the_results": {"notes": ["Elastic constants in GPa (atoms relaxed under strains of about 1%, x along a and y in the plane of a and b): C₁₁ = 39.6, C₁₂ = 8.2, C₁₃ = 8.7, C₂₂ = 92.7, C₂₃ = 25.7, C₃₃ = 43.2, C₄₄ = 35.7, C₅₅ = 15.9, C₆₆ = 10.5, C₁₅ = −6.1, C₂₅ = 8.5, C₃₅ = −2.3, C₄₆ = 5.8.", "A polycrystal, by Hill's mean: bulk modulus 26.2 GPa, shear modulus 18.3 GPa, Young's modulus 44.6 GPa, Poisson's ratio 0.22. The crystal is so anisotropic that the mean is only a rough guide, since Reuss's and Voigt's bounds put the shear modulus between 15.4 and 21.3 GPa."]}, "run_times": {"this_calculation": ["Our DFT code, r²SCAN+rVV10 relaxation in a fixed cell for the elastic constants, 5 runs (10 atoms, 200 k-points): from 22 s to 2.0 min (both of those: 6 steps) on 16 vCPUs, summing to 4.1 min.", "Our DFT code, r²SCAN+rVV10 relaxation in a fixed cell for the elastic constants, 3 runs (10 atoms, 200 k-points): from 4 s to 4 s (both of those: 5 steps) on one H100 GPU, summing to 12 s.", "Our DFT code, r²SCAN+rVV10 relaxation in a fixed cell for the elastic constants (10 atoms, 200 k-points, 6 steps): 1.7 min on 4 vCPUs (Intel Xeon Platinum 8488C).", "Our DFT code, r²SCAN+rVV10 single point for the elastic constants (10 atoms, 200 k-points): 7 s on 16 vCPUs (AMD EPYC).", "Together these used 75 vCPU-minutes and 12 s of an H100."]}}